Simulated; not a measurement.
{"formula": "Ti12Al3Sb", "space_group": "Pmmm", "property": "Bader charges", "method": {"name": "r²SCAN, with Bader's analysis of the density", "program": "our DFT code", "known_error": "In our tests on over 100 crystals, our DFT code's and VASP's mean charges of an element differed by 0.01 e in the median, and by about 0.3 e at most, in perchlorates, where our DFT code's match a calculation with all the electrons."}, "notes": ["Sites are numbered by element in the order of the structure's list, and are given only where an element's atoms differ by 0.05 e or more.", "A Bader charge is not an oxidation state: in a salt it's usually smaller, and in an alloy it also counts how the atoms share the space.", "Our own script averages the atoms' charges, and gives any maximum of the density on a bond between two like atoms of a non-metal or metalloid to those atoms.", "Electrons between the atoms, as in an electride, count as an atom's unless the density has a maximum there.", "The values leave out spin–orbit coupling.", "The remaining notes are on the crystal's structure and ground state.", "r²SCAN can give a metal moments that are too large, or that the real one lacks, and can choose the wrong order."], "caution": "The crystal's structure or ground state is in some doubt; see the notes after the results.", "values": {"mean_charges_e": {"Ti": 0.51, "Al": -1.44, "Sb": -1.84}, "charges_of_unlike_sites_e": {"Al1": -1.49, "Al2": -1.41}, "mean_basin_volumes_Å3": {"Ti": 14.9, "Al": 23.4, "Sb": 29.0}}, "structure": {"cell": {"a": 5.184, "b": 5.183, "c": 10.332}, "sites": [["Ti", "2i", 0.2516, 0, 0], ["Ti", "2j", 0.2451, 0, 0.5], ["Ti", "2r", 0, 0.5, 0.125], ["Ti", "2r", 0, 0.5, 0.3719], ["Ti", "4v", 0.5, 0.2476, 0.2444], ["Al", "1f", 0.5, 0.5, 0], ["Al", "2q", 0, 0, 0.2511], ["Sb", "1h", 0.5, 0.5, 0.5]], "relaxed_in": "r²SCAN", "starting_structure": "a calculated one from the Alexandria database"}, "ground_state": {"method": "r²SCAN", "program": "our DFT code", "energy_above_hull_meV_per_atom": 49, "magnetic_order": "ferromagnetic", "kind_of_order_is_decided_in_this_method": false}, "notes_on_the_results": {"notes": ["The remaining notes are on the crystal's structure and ground state.", "The magnetic order is undecided, since the lowest states are too close to rank with confidence."]}, "run_times": {"this_property": ["Our DFT code, r²SCAN single point with Bader charges, 2 runs (16 atoms, 300 k-points, spin-polarised): 67 s to 1.9 min each on 16 vCPUs (Intel Xeon)."]}}